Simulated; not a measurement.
{"formula": "Na5Nd4Si4O16F", "space_group": "I-4", "property": "refractive index and optical absorption", "method": {"name": "r²SCAN by independent particles, moved to HSE06's gap, without excitons, local fields, phonons or spin–orbit coupling", "program": "our DFT code"}, "notes": ["The 4f electrons of Nd are held in the core, so every transition from or to them is missing, and the real crystal can absorb light below these onsets.", "The onsets share the error of HSE06's gap. In our tests on 19 crystals other than halides to which it gave over 6 eV, HSE06 missed the measured gap, mostly an edge of absorption, by 0.65 eV on average, and was usually too narrow.", "The remaining notes are on the crystal's structure and ground state.", "Nd is calculated as trivalent, with its 4f electrons held in the core, so their moment and levels are left out. Its PAW file is pslibrary's, regenerated with an added f projector that was set by agreement with VASP.", "The gap in r²SCAN is usually too narrow, but the 4f levels that are left out, above all Pr's and Tb's, can really lie inside a wide gap, and make the real one narrower still."], "values": {"refractive_index_at_long_wavelengths": 1.71, "electronic_permittivity": 2.92, "refractive_index_at_589_nm": 1.73, "refractive_index_at_589_nm_by_polarisation": {"across c": 1.73, "along c": 1.72}, "birefringence_at_long_wavelengths": 0.01, "birefringence_at_589_nm": 0.01, "abbe_number": 57, "onset_of_direct_absorption_at_1_per_μm_eV": 6.7, "onset_above_band_gap_eV": 0.37, "onset_of_direct_absorption_at_10_per_μm_eV": 7.39, "direct_absorption_at_589_nm_per_μm": 0, "efficiency_of_an_ideal_solar_cell_0.5_μm_thick_by_direct_absorption_percent": 0.0}, "structure": {"cell": {"a": 11.922, "c": 5.483}, "sites": [["Na", "2a", 0, 0, 0], ["Na", "8g", 0.0887, 0.3944, 0.4849], ["Nd", "8g", 0.1171, 0.8159, 0.4788], ["Si", "8g", 0.1016, 0.2476, 0.9905], ["O", "8g", 0.0362, 0.2155, 0.7396], ["O", "8g", 0.0464, 0.184, 0.2231], ["O", "8g", 0.106, 0.3835, 0.0293], ["O", "8g", 0.2021, 0.7697, 0.0532], ["F", "2b", 0, 0, 0.5]], "relaxed_in": "r²SCAN", "starting_structure": "a calculated one from the Materials Project"}, "ground_state": {"method": "r²SCAN", "program": "our DFT code", "energy_above_hull_meV_per_atom": 0, "magnetic_order_without_4f_moments": "none"}, "notes_on_the_results": {"notes": ["Every transition is moved up by 0.97 eV, which makes the least direct gap 6.36 eV, as in HSE06. The band gap in HSE06 is 6.32 eV, and without phonons nothing is absorbed between the two.", "The transition across r²SCAN's least direct gap, at Γ, is forbidden or nearly so: its Kane energy 2|p|²/m is under 0.01 eV. The first transition at that point whose mean Kane energy is 1 eV or more lies 0.35 eV higher.", "Direct absorption that is under 1 per μm, but can still matter in a thick piece, begins at the least direct gap of 6.36 eV.", "Some polarisation reaches 1 per μm at 6.50 eV, and at 6.76 eV all of them do, a spread of 0.26 eV. By axis, it is first reached at 6.76 eV across c and 6.50 eV along c.", "Up to 13 eV, the mean ε₂, smoothed, has peaks of 4.1 at 9.8 eV and 3.8 at 10.7 eV."], "on_the_method": {"known_error": "We have no test with 4f electrons held in the core, and in our tests on 54 other crystals with direct gaps over 1.2 eV, it missed the refractive index measured below the gap by 3% on average."}}, "run_times": {"this_property": ["Our DFT code, HSE06 single point with band energies (30 atoms, 24 k-points, bands at 2 k-points): 3.4 min on 16 vCPUs (AMD EPYC).", "Our DFT code, r²SCAN single point with independent-particle optics, 2 runs (30 atoms, 45 k-points): 43 s (1 k-point for the optics, 75 empty bands) and 11 min (106 empty bands) on 4 vCPUs (AMD EPYC).", "Together these used 99 vCPU-minutes."]}}